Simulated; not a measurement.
{"formula": "Na5Hf2F13", "space_group": "C2/m", "property": "point defect", "of": {"defect": "Ta on Hf's site"}, "method": {"name": "r²SCAN supercell at one k-point, searched from several starting structures in PBEsol, relaxed in VASP, given its energies by single points in our DFT code, corrected for its size, and set against HSE06's band edges", "program": "VASP 6.6.1 for the supercells' structures, with our DFT code for their energies, our DFT code for the band edges and the permittivity, and pydefect 0.10.1 for the correction", "known_error": "Twenty donors' levels were 0.15 eV from measured ones on average, but the seven deeper than 0.1 eV were 0.4 off and the worst 1.4; formation energies were 0.5 eV off for Schottky and Frenkel pairs, nearly all in halides, and a like calculation of neutral oxygen vacancies was 0.8 eV off. All those tests but the oxygen vacancies' had VASP's energies for the supercells, and not our DFT code's. The cells weren't relaxed again in our DFT code, which would usually change the energies only slightly. A capture's relaxation and emission peak are more sensitive to that."}, "notes": ["Charges from +1 to −1 were calculated, in a supercell of 60 atoms whose images lie 9.9 Å apart. There, at one mean-value k-point, away from Γ, VASP relaxed 13 defect structures with PBEsol, and then, with r²SCAN, the best at each charge that the defect held. A relaxation stops, often at its first step in the second functional, once it is predicted to gain under 4 meV more in the first or 8 meV in the second, and that gain is counted. One that runs out of steps may have up to 50 meV left. The size correction (after Kumagai and Oba) uses a static permittivity of 5.8 to 6.8 by axis.", "Where Ta has a partly filled d or f shell, its levels are less sure, since r²SCAN misplaces such a shell.", "Spin–orbit coupling is left out, though it is strong in the 5d shell of Ta, so any level or spin that involves that shell is less sure.", "The remaining notes are on the crystal's structure and ground state.", "The gap of a halide in r²SCAN is typically 25 to 35% too narrow, by our tests."], "caution": "Some of these results are doubtful; see the notes after them.", "structure": {"cell": {"a": 11.526, "b": 5.476, "c": 8.376, "beta": 97.25}, "sites": [["Na", "2a", 0, 0, 0], ["Na", "4i", 0.164, 0, 0.4278], ["Na", "4i", 0.2777, 0, 0.8456], ["Hf", "4i", 0.4268, 0, 0.2558], ["F", "2d", 0, 0.5, 0.5], ["F", "8j", 0.0619, 0.2618, 0.2498], ["F", "8j", 0.1337, 0.2741, 0.9303], ["F", "8j", 0.1814, 0.2624, 0.6429]], "relaxed_in": "r²SCAN", "starting_structure": "a measured one from the Crystallography Open Database"}, "values": {"host_band_gap_eV": 9.02, "stable_charges": [1, 0, -1], "transition_levels": [{"charges": "+1/0", "above_valence_band_eV": 6.45, "below_conduction_band_eV": 2.58}, {"charges": "0/-1", "above_valence_band_eV": 8.01, "below_conduction_band_eV": 1.01}], "formation_energy_with_fermi_level_at_valence_band_top_eV": {"+1": -5.66, "0": 0.79, "-1": 8.8}, "formation_energy_with_fermi_level_in_mid_gap_eV": -1.15, "growth_for_these_energies": {"favours_the_defect": "most", "chemical_potentials_from_elements_at_0_K_eV": {"Ta": 0.0, "Hf": -3.37}, "in_equilibrium_with": ["elemental Ta", "solid NaF from the Materials Project", "solid Na₃TaF₈ from the Materials Project"]}, "unpaired_electrons": {"+1": 0, "0": 1, "-1": 2}, "capture_of_a_carrier": {"charge_before": 0, "captures": "hole", "zero_phonon_line_eV": 6.45, "relaxation_energy_eV": null, "mean_phonon_energy_meV": null, "huang_rhys_factor": null, "classical_barrier_to_nonradiative_capture_eV": null, "emission_peak_if_radiative_eV": null, "emission_width_at_300_K_eV": null}}, "ground_state": {"method": "r²SCAN", "program": "our DFT code", "energy_above_hull_meV_per_atom": 0, "magnetic_order": "none"}, "notes_on_the_results": {"notes": ["Aligned by the mean electrostatic potential, HSE06's valence-band top lies 1.06 eV below r²SCAN's, and its conduction-band bottom 0.36 eV above r²SCAN's, whose gap is 7.60 eV with the supercell's settings. These values leave out spin–orbit coupling, which hardly changes the ground state's gap. Unless it is said below, a deep level stays put while those edges move, so its depth changes by that edge's shift.", "The formation energies and levels are from single points in our DFT code with r²SCAN, at the same k-point, on the structures that VASP relaxed: the perfect cell's and the defect's at charges of +1, 0 and −1. The elements' energies are our DFT code's too, as the chemical potentials are. The structures, the spins, the orbitals that decide which states count and the relaxation that follows a capture are VASP's. So are r²SCAN's own gap and band edges above, and the energy by which the perfect crystal traps a carrier, which therefore compares only roughly with the energies here.", "At a charge of +1, it has 7 F at 1.95 to 2.02 Å, where Hf had 7 F at 2.04 to 2.11 Å. At a charge of 0, with one unpaired electron and 90% of the atoms' spin on one Ta, it has 7 F at 2.01 to 2.08 Å, where Hf had 7 F at 2.04 to 2.11 Å. At a charge of −1, with two unpaired electrons and 90% of the atoms' spin on one Ta, it has 7 F at 2.12 to 2.17 Å, where Hf had 7 F at 2.04 to 2.11 Å.", "At a charge of 0 the defect can capture a hole from the valence-band top, which frees 6.45 eV. The energy that the atoms then give to phonons is too sensitive to the small forces that were left on the initial structure, so it isn't given, and nor is what follows from it. Any error in HSE06's gap passes into these energies. Transitions within Ta's own d or f shells weren't calculated. The hole is taken from its band's edge, though by this method it first traps itself in this crystal, by 1.98 eV, which would lower the zero-phonon line by as much.", "F₂ is taken as no richer than at 1000 K and 1 bar, and all else is at 0 K. With the Fermi level less than 5.66 eV above the valence-band top, or less than 0.22 eV below the conduction-band bottom, its energy is below zero, so it would form until it had pushed the Fermi level back.", "By this method, the last electron at a charge of −1 is bound hardly more deeply, if at all, than one that traps itself in the perfect crystal, which gains 1.27 eV with its self-interaction avoided. So it may belong or pass to the host, and that charge may not be stable. Each charge's spin was chosen at a k-point that splits degenerate levels, and in PBEsol unless another came close there, so a higher one may be the true one. Only the nearest neighbours are listed, so longer bonds may be left out. HSE06 often makes so wide a gap too narrow, by a few tenths of an eV or, in the widest, by over 2 eV, so levels may lie further from one edge or both than is given, and one just inside the true gap may be missed. The edges' error also passes into the formation energies of charged states, and of those with a shallow or localised carrier."]}, "run_times": {"this_property": ["Our DFT code, r²SCAN single point (20 atoms, 36 k-points): 10 s on 4 vCPUs (Intel Xeon).", "Our DFT code, HSE06 single point with band energies (20 atoms, 30 k-points, bands at 2 k-points): 86 s on 16 vCPUs (Intel Xeon).", "Our DFT code, r²SCAN single point with band energies (20 atoms, 72 k-points, bands at 4 k-points): 13 s on 4 vCPUs (Intel Xeon).", "Our DFT code, r²SCAN DFPT Γ-point phonons, permittivity and Born charges with their ground state (20 atoms, 36 k-points, further k-points of its own for the field's response): 45 s on 16 vCPUs (Intel Xeon).", "pydefect, finite-size charge corrections, 14 runs: 1 to 2 s each on 4 vCPUs (AMD EPYC), summing to 25 s.", "Our DFT code, r²SCAN single point, 4 runs (60 atoms, 1 k-point): from 11 s to 30 s (spin-polarised) on 4 vCPUs (Intel Xeon), summing to 96 s.", "Its runs, timed or not, include those on the perfect crystal, and any on an element, but not those behind its hull of competing phases."]}}